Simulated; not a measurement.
{"material": "amorphous SiO₂/largely crystalline HfO₂ with an oxide layer of 50% In and 50% Sr", "family": "dipole layers between amorphous silica and largely crystalline hafnia", "design": {"dopant": "Sr", "codopant": "In", "share": 50}, "added_cations_1e14_per_cm2": {"In": 3.63, "Sr": 3.63}, "method": "Learned potentials made this structure. NEP89 quenched the two films, and PET-MAD relaxed them, and then, with every mass set to 25 u, melted the middle of the stack at 5000 K, held it at 3200 K for 4.5 ps, cooled it to 1400 K in 9 ps and then to 100 K, and relaxed it. r²SCAN at 500 eV (PAW, Γ point, dipole correction) then relaxed it for up to 12 steps, towards 0.12 eV/Å. Atoms tagged 0 stayed where the potentials put them, and those tagged 2 moved as one body. The undoped stacks' and crystalline oxides' values were calculated beforehand in the DFT code, with the same PAW files. A threshold shift is the vacuum step of a blank, which is the same stack with a layer of HfO₂, less this stack's.", "check_against_measurements": "This method missed its check: for six elements, differences between mean shifts were 0.32 V off, where 0.25 was allowed and predicting no change gives 0.44. That supports a large change's direction, and not its size. The other quantities are unchecked. No measured shift was compared for In. Measured with Sr alone, in other stacks: the most negative of five caps of unknown dose (Kirsch et al., Applied Physics Letters, 2008), whose shifts were 0.25 to 0.6 V in size (Sivasubramani et al., VLSI Symposium 2007).", "limits": "There is no silicon channel, gate metal or fixed charge, and the layer was put at the interface by hand. The potentials have no explicit long-range electrostatics. PET-MAD's energies favour large dipoles more than r²SCAN's do, so it probably exaggerates differences between layers. The slab's free faces can set its gap. The melt's height is fixed by an assumed volume for each oxide, which the added thickness mostly repeats.", "note": "This is one small glass. Its step scatters from glass to glass by 0.6 to 1.2 V, depending on the layer, so only the mean of many is a prediction. A state's shares are as the DFT code divides it among the atoms, and another division would give other shares.", "zero_of_the_shifts": "The blank only adds HfO₂ to HfO₂, which should shift nothing, yet its vacuum step lies 0.26 ± 0.05 V from that of the stack with no layer, for an unknown cause. So the zero of these shifts is unsure by about that much, and those from the blank were mostly more negative than the measured ones.", "threshold_shift_of_all_cells_V": {"mean": -0.814, "standard_error": 0.07, "cells": 127, "mean_from_the_stack_with_no_layer": -0.549}, "r2SCAN": {"vacuum_step_hafnia_less_silica_eV": -1.816, "slab_gap_eV": 3.172, "highest_filled_state_shares": {"O": 0.94, "Si": 0.04, "Hf": 0.0, "Sr": 0.02, "In": 0.0}, "lowest_empty_state_shares": {"O": 0.58, "Si": 0.01, "Hf": 0.1, "Sr": 0.02, "In": 0.28}, "threshold_shift_V": 0.521, "largest_force_left_eV_per_angstrom": 0.111, "dopants": {"In": {"effective_coordination_number": 4.73, "oxygen_bond_angstrom": 2.115, "share_of_its_oxygens_on_Si": 0.28, "share_of_its_oxygens_on_Hf": 0.67}, "Sr": {"effective_coordination_number": 5.59, "oxygen_bond_angstrom": 2.523, "share_of_its_oxygens_on_Si": 0.52, "share_of_its_oxygens_on_Hf": 0.43}}, "Si_O_Si_bridges": 43, "oxygens_on_one_Si": 10, "O_O_bonds": 0}, "structure_from_the_learned_potentials": {"cell_angstrom": [10.5, 10.5, 29.0], "elements": "O O Si O O O O Si O O O Si O O O Si O Si Si O O O O O O O Si O Si Si O O O Si O O Si O Si O Si O O O O Si O O Si O Si O O O O Si O O Si O O Si Si O O Si Si O Si Si O O O O Hf O O O O O O O O O Hf Hf O Hf Hf O O Hf O Hf O O O Hf O Hf Hf O O O O O O Hf Hf O O O Hf Hf O O Hf O Hf O O Hf O O O Hf O O O O Hf Hf O Hf O O O Hf O O O O Hf Hf O Sr O Sr In Sr In O O O O In O O In O Sr O", "tags": "100010011000011001001011001001101010111110011001111100111000010011110011221211122212221211122112112121212221221112121211222212211112221121112121111111111111111111", "positions_angstrom": [[6.401, 9.083, 9.853], [10.329, 9.98, 5.426], [3.38, 1.358, 6.129], [6.757, 5.049, 8.322], [0.776, 9.492, 9.931], [6.169, 8.656, 5.625], [4.841, 9.188, 7.808], [3.543, 8.709, 11.884], [5.103, 4.577, 17.905], [3.032, 5.545, 5.2], [8.821, 7.913, 5.502], [7.364, 7.682, 6.169], [7.902, 3.769, 6.354], [8.46, 7.594, 10.404], [5.057, 0.828, 9.527], [0.332, 0.782, 6.244], [10.494, 8.426, 7.534], [4.125, 2.122, 9.133], [10.331, 9.633, 8.623], [9.469, 2.91, 8.35], [9.124, 4.64, 10.5], [4.723, 3.605, 8.95], [5.61, 5.559, 10.664], [2.757, 4.609, 11.996], [10.488, 4.592, 6.646], [1.016, 7.548, 5.235], [10.014, 3.688, 9.65], [3.54, 8.05, 5.863], [9.413, 3.357, 6.789], [3.04, 5.89, 13.015], [8.55, 4.121, 15.029], [0.295, 0.471, 7.847], [0.247, 2.583, 10.613], [10.304, 8.426, 5.904], [3.081, 7.136, 11.945], [1.853, 0.997, 5.808], [0.696, 9.685, 11.52], [7.611, 8.68, 12.706], [3.139, 3.018, 11.818], [9.882, 2.956, 13.083], [0.378, 2.098, 12.135], [9.912, 2.078, 5.922], [6.963, 6.157, 5.865], [6.618, 3.123, 10.49], [0.824, 4.651, 9.129], [3.625, 4.202, 5.967], [1.872, 6.428, 7.366], [2.121, 9.498, 12.26], [7.749, 8.489, 9.231], [3.871, 9.113, 10.347], [5.976, 4.425, 9.643], [0.028, 0.51, 12.143], [3.558, 1.579, 7.736], [3.666, 2.724, 5.277], [4.652, 2.849, 12.366], [5.008, 9.712, 9.349], [4.617, 9.018, 13.006], [4.324, 0.111, 5.662], [2.386, 6.914, 5.882], [5.187, 4.408, 6.334], [7.48, 7.823, 7.768], [8.737, 7.838, 12.018], [4.714, 9.126, 6.206], [2.556, 3.998, 7.19], [10.294, 8.456, 12.108], [8.453, 2.953, 13.9], [6.224, 2.525, 11.942], [1.92, 2.287, 12.637], [6.7, 4.818, 6.711], [1.29, 4.928, 7.602], [8.929, 6.467, 12.81], [8.784, 9.736, 9.037], [6.395, 5.7, 23.735], [1.144, 8.454, 21.975], [4.561, 0.259, 19.572], [1.136, 5.727, 21.783], [9.862, 9.933, 20.071], [9.625, 1.898, 16.99], [6.794, 1.902, 16.95], [4.648, 8.456, 21.963], [4.647, 0.481, 21.778], [6.395, 0.45, 23.731], [4.855, 9.516, 17.971], [2.892, 5.702, 23.729], [9.897, 9.574, 22.272], [8.143, 1.737, 23.368], [9.85, 4.542, 20.15], [8.143, 6.986, 23.365], [1.291, 0.193, 19.566], [2.775, 6.941, 19.196], [9.986, 6.996, 19.348], [4.644, 1.739, 23.362], [4.643, 3.205, 21.972], [3.03, 8.435, 17.898], [5.094, 2.11, 19.291], [9.894, 8.139, 23.8], [0.798, 4.666, 17.93], [8.115, 0.308, 19.702], [6.392, 8.142, 23.787], [4.749, 5.862, 19.508], [4.644, 6.991, 23.356], [6.595, 6.514, 15.616], [6.392, 2.892, 23.796], [6.634, 9.632, 15.547], [1.14, 3.202, 21.972], [9.892, 5.697, 23.735], [8.15, 8.451, 21.974], [8.325, 5.708, 16.189], [9.89, 4.321, 22.265], [9.891, 2.89, 23.792], [6.474, 4.55, 20.108], [8.191, 2.246, 19.342], [8.078, 6.029, 19.612], [2.891, 4.322, 22.265], [0.757, 2.08, 19.302], [2.898, 8.141, 23.786], [8.274, 0.642, 16.224], [9.898, 0.449, 23.744], [9.884, 3.17, 18.461], [2.946, 9.59, 20.206], [2.892, 2.891, 23.792], [2.897, 9.574, 22.261], [8.15, 0.476, 21.787], [4.646, 5.726, 21.779], [7.983, 7.206, 17.703], [1.143, 1.738, 23.364], [2.899, 0.45, 23.729], [2.896, 0.735, 18.42], [2.992, 4.459, 16.111], [6.344, 7.047, 19.695], [6.508, 3.142, 18.411], [6.394, 4.323, 22.266], [8.141, 3.198, 21.972], [1.141, 6.988, 23.364], [7.853, 9.821, 17.951], [8.185, 4.624, 17.944], [8.142, 5.726, 21.783], [1.111, 5.743, 19.674], [6.385, 9.976, 20.187], [2.904, 4.596, 20.099], [1.14, 0.479, 21.783], [9.619, 9.59, 15.98], [6.401, 9.574, 22.261], [6.387, 8.418, 17.122], [4.746, 7.122, 17.508], [2.939, 3.08, 18.112], [4.368, 5.784, 13.896], [6.53, 5.923, 12.721], [9.774, 8.416, 17.701], [0.681, 8.506, 14.557], [1.426, 5.698, 15.974], [3.047, 2.344, 10.342], [8.202, 1.44, 14.402], [7.15, 3.415, 13.008], [1.138, 9.214, 18.166], [4.65, 5.656, 15.985], [6.497, 0.98, 12.14], [2.346, 7.646, 16.241], [6.343, 10.023, 13.505], [1.641, 6.112, 13.842], [0.363, 5.742, 11.575], [10.081, 6.664, 16.037]]}, "structure_after_r2SCAN": {"cell_angstrom": [10.5, 10.5, 29.0], "elements": "O O Si O O O O Si O O O Si O O O Si O Si Si O O O O O O O Si O Si Si O O O Si O O Si O Si O Si O O O O Si O O Si O Si O O O O Si O O Si O O Si Si O O Si Si O Si Si O O O O Hf O O O O O O O O O Hf Hf O Hf Hf O O Hf O Hf O O O Hf O Hf Hf O O O O O O Hf Hf O O O Hf Hf O O Hf O Hf O O Hf O O O Hf O O O O Hf Hf O Hf O O O Hf O O O O Hf Hf O Sr O Sr In Sr In O O O O In O O In O Sr O", "tags": "100010011000011001001011001001101010111110011001111100111000010011110011221211122212221211122112112121212221221112121211222212211112221121112121111111111111111111", "positions_angstrom": [[6.426, 9.033, 9.859], [10.329, 9.98, 5.426], [3.38, 1.358, 6.129], [6.757, 5.049, 8.322], [0.82, 9.459, 9.894], [6.169, 8.656, 5.625], [4.841, 9.188, 7.808], [3.601, 8.701, 11.843], [5.315, 4.379, 17.722], [3.032, 5.545, 5.2], [8.821, 7.913, 5.502], [7.364, 7.682, 6.169], [7.902, 3.769, 6.354], [8.517, 7.517, 10.374], [5.177, 0.833, 9.444], [0.332, 0.782, 6.244], [10.494, 8.426, 7.534], [4.186, 2.094, 9.107], [10.331, 9.633, 8.623], [9.469, 2.91, 8.35], [9.175, 4.554, 10.576], [4.723, 3.605, 8.95], [5.611, 5.555, 10.657], [2.878, 4.562, 11.85], [10.488, 4.592, 6.646], [1.016, 7.548, 5.235], [10.047, 3.655, 9.651], [3.54, 8.05, 5.863], [9.413, 3.357, 6.789], [3.187, 5.835, 12.864], [8.647, 3.926, 14.969], [0.295, 0.471, 7.847], [0.371, 2.552, 10.543], [10.304, 8.426, 5.904], [3.176, 7.116, 11.838], [1.853, 0.997, 5.808], [0.745, 9.656, 11.479], [7.594, 8.532, 12.638], [3.225, 2.958, 11.784], [9.958, 2.888, 13.007], [0.478, 2.07, 12.066], [9.912, 2.078, 5.922], [6.963, 6.157, 5.865], [6.635, 3.12, 10.457], [0.817, 4.667, 9.124], [3.625, 4.202, 5.967], [1.872, 6.428, 7.366], [2.157, 9.439, 12.232], [7.777, 8.447, 9.239], [3.908, 9.178, 10.33], [5.976, 4.425, 9.633], [0.103, 0.495, 12.074], [3.558, 1.579, 7.736], [3.666, 2.724, 5.277], [4.723, 2.786, 12.365], [5.067, 9.715, 9.328], [4.622, 9.029, 13.008], [4.324, 0.111, 5.662], [2.386, 6.914, 5.882], [5.187, 4.408, 6.334], [7.48, 7.823, 7.768], [8.804, 7.775, 11.992], [4.714, 9.126, 6.206], [2.556, 3.998, 7.19], [10.322, 8.456, 12.076], [8.539, 2.802, 13.809], [6.274, 2.451, 11.883], [1.998, 2.27, 12.628], [6.7, 4.818, 6.711], [1.29, 4.928, 7.602], [9.08, 6.426, 12.798], [8.797, 9.714, 9.077], [6.618, 5.483, 23.56], [1.368, 8.237, 21.799], [4.785, 0.068, 19.41], [1.36, 5.51, 21.608], [10.076, 9.726, 19.893], [9.839, 1.724, 16.769], [6.996, 1.695, 16.786], [4.872, 8.239, 21.787], [4.87, 0.264, 21.602], [6.618, 0.233, 23.555], [5.067, 9.322, 17.817], [3.116, 5.485, 23.553], [10.121, 9.357, 22.096], [8.366, 1.52, 23.192], [10.076, 4.319, 19.977], [8.367, 6.769, 23.189], [1.502, -0.002, 19.4], [2.979, 6.73, 19.057], [10.214, 6.776, 19.187], [4.868, 1.522, 23.186], [4.867, 2.988, 21.797], [3.242, 8.245, 17.779], [5.312, 1.916, 19.115], [10.118, 7.922, 23.624], [1.023, 4.452, 17.748], [8.331, 0.112, 19.532], [6.616, 7.924, 23.611], [4.96, 5.648, 19.345], [4.868, 6.774, 23.181], [6.776, 6.366, 15.469], [6.616, 2.674, 23.62], [6.804, 9.475, 15.417], [1.364, 2.985, 21.796], [10.115, 5.48, 23.56], [8.374, 8.234, 21.799], [8.511, 5.567, 16.037], [10.113, 4.104, 22.089], [10.114, 2.672, 23.617], [6.696, 4.327, 19.94], [8.409, 2.046, 19.161], [8.295, 5.815, 19.458], [3.114, 4.105, 22.089], [0.956, 1.873, 19.102], [3.121, 7.924, 23.61], [8.475, 0.451, 16.053], [10.121, 0.232, 23.568], [10.087, 2.968, 18.263], [3.165, 9.378, 20.024], [3.115, 2.673, 23.616], [3.121, 9.356, 22.085], [8.373, 0.258, 21.611], [4.869, 5.509, 21.604], [8.178, 7.031, 17.573], [1.366, 1.52, 23.188], [3.122, 0.232, 23.553], [3.115, 0.53, 18.264], [3.197, 4.267, 15.902], [6.556, 6.816, 19.564], [6.719, 2.948, 18.231], [6.618, 4.105, 22.091], [8.364, 2.981, 21.796], [1.365, 6.771, 23.188], [8.06, 9.641, 17.784], [8.4, 4.443, 17.781], [8.365, 5.508, 21.607], [1.333, 5.513, 19.503], [6.608, 9.771, 20.013], [3.126, 4.369, 19.918], [1.363, 0.262, 21.607], [9.815, 9.402, 15.833], [6.624, 9.357, 22.086], [6.584, 8.239, 16.96], [4.959, 6.929, 17.385], [3.155, 2.866, 17.892], [4.511, 5.74, 13.751], [6.709, 5.797, 12.65], [9.987, 8.21, 17.552], [0.928, 8.368, 14.456], [1.609, 5.49, 15.801], [3.131, 2.229, 10.343], [8.311, 1.258, 14.232], [7.224, 3.289, 12.962], [1.348, 9.033, 17.989], [4.82, 5.505, 15.829], [6.532, 0.899, 12.023], [2.559, 7.41, 16.138], [6.415, 9.961, 13.411], [1.787, 6.013, 13.702], [0.476, 5.767, 11.462], [10.278, 6.488, 15.912]]}, "run_times": ["melt and quench of 2 cells with the learned potential PET-MAD, 64 runs (162 atoms): 3,182 to 5,678 s each on 4 vCPUs (AMD EPYC, Intel Xeon).", "r²SCAN relaxation, 128 runs (162 atoms): 132 to 921 s each on 16 vCPUs (AMD EPYC, Intel Xeon).", "HSE06 single point, 4 runs (162 atoms): 503 to 770 s each on 16 vCPUs (AMD EPYC)."]}